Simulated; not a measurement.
{"formula": "Sr2AcSbO6", "space_group": "P2_1/c", "property": "effective masses", "method": {"name": "r²SCAN without spin–orbit coupling or phonons, as the bare bands' conductivity masses, averaged over each edge's carriers at 300 K", "program": "The DFT code and BoltzTraP2 26.3.1", "known_error": "In our tests against HSE06 with spin–orbit coupling, r²SCAN's mean masses were 8% off for the electrons of 12 semiconductors and 13% off for the holes of nine, which were mostly too light."}, "notes": ["A carrier's mass is the harmonic mean over directions.", "The distance to the next band is the least at one k-point, among the states within 0.1 eV of the edge.", "Spin–orbit coupling on its heavy atoms can change the masses markedly.", "Coordinates of k are in the reciprocal axes of the conventional cell.", "The remaining notes are on the crystal's structure and ground state.", "The gap in r²SCAN is typically 20 to 30% too narrow, by our tests."], "structure": {"cell": {"a": 5.944, "b": 6.157, "c": 10.367, "beta": 124.53}, "sites": [["Sr", "4e", 0.2612, 0.0469, 0.7469], ["Ac", "2a", 0, 0, 0], ["Sb", "2d", 0.5, 0, 0.5], ["O", "4e", 0.1747, 0.0489, 0.2795], ["O", "4e", 0.2755, 0.6786, 0.0478], ["O", "4e", 0.3937, 0.2318, 0.0652]], "relaxed_in": "r²SCAN", "starting_structure": "a calculated one from the Alexandria database"}, "values": {"electron_mass_mₑ": 0.41, "electron_masses_by_direction_mₑ": {"along b": 0.4, "at 2° from a": 0.41, "at 2° from the normal to the ab plane": 0.42}, "electron_density_of_states_mass_mₑ": 0.4, "effective_density_of_conduction_states_at_300_K_per_cm3": 6.3e+18, "conduction_bottom_at": "Γ", "distance_to_the_next_conduction_band_eV": 0.25, "hole_mass_mₑ": 2.3, "hole_masses_by_direction_mₑ": {"normal to the ab plane": 1.1, "along a": 4.1, "along b": 4.8}, "hole_density_of_states_mass_mₑ": 2.7, "effective_density_of_valence_states_at_300_K_per_cm3": 1.1e+20, "valence_top_at": "zone-boundary point k = (0.5, 0, 0)", "distance_to_the_next_valence_band_eV": 0.0}, "ground_state": {"method": "r²SCAN", "program": "dft", "energy_above_hull_meV_per_atom": 15, "magnetic_order": "none"}, "run_times": {"this_property": ["r²SCAN single point with band energies, 6 runs (20 atoms, 36 k-points): from 7 s (bands at 57 k-points) to 83 s (bands at 320 k-points) on 16 vCPUs, summing to 5.4 min.", "BoltzTraP2, band interpolation and Boltzmann transport (20 atoms, 7 bands, 604 irreducible k-points): 23 s on 4 vCPUs (Intel Xeon).", "Together these used 87 vCPU-minutes."]}}